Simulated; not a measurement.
{"formula": "La3SnN", "space_group": "P6_3/mmc", "property": "magnetic ground state among collinear orders", "method": {"name": "r²SCAN+rVV10", "program": "dft", "known_error": "On metals with no moment on V to Ni or in an f shell in our tests, it told rightly whether a magnet has a net moment or is an antiferromagnet in 4 of 7, gave moments to 7 of 18 that have no magnetic order, and made weak magnets' moments several times too large. Its competing phases and elements may have used any of our builds. Put on one zero, their energies agreed within 0.13 meV per atom in nine of ten, but about one magnetic run in fifty ended in another state."}, "notes": ["The moments are spins alone, and a site's is that within a sphere whose radius is about 0.4 of its atom's shortest bond.", "The values with spin–orbit coupling rest on a further run, with no atom moved and the spins started along c. All the others leave it out."], "caution": "Some of these results are doubtful; see the notes after them.", "values": {"magnetic_order": "ferromagnetic", "kind_of_order_is_decided_in_this_method": false, "net_moment_μB_per_formula_unit": 1.27, "magnetisation_T": 0.11, "site_moments_μB": {"La": 0.12, "Sn": -0.05}, "spin_polarisation_at_fermi_level_percent": -27, "with_spin_orbit": {"net_spin_moment_μB_per_formula_unit": 1.07}, "without_it_on_the_same_k_points": {"net_spin_moment_μB_per_formula_unit": 0.82}, "list_of_orders": [{"order": "parallel spins", "energy_meV_per_magnetic_atom": 0}, {"order": "no moments", "energy_meV_per_magnetic_atom": 20}]}, "structure": {"cell": {"a": 7.119, "c": 6.04}, "sites": [["La", "6h", 0.835, 0.67, 0.25], ["Sn", "2c", "1/3", "2/3", 0.25], ["N", "2a", 0, 0, 0]], "relaxed_in": "r²SCAN+rVV10", "starting_structure": "a calculated one from the Alexandria database"}, "ground_state": {"method": "r²SCAN+rVV10", "program": "dft", "energy_above_hull_meV_per_atom": 35}, "notes_on_the_results": {"notes": ["A rougher run with slight opposed spins ended close enough in energy to parallel spins that those may not be the lowest, so the kind of order isn't decided.", "By their coarse meshes of k-points, the list's energies can be several meV off.", "The polarisation is averaged over about 0.1 eV, and is negative since it favours the minority spin.", "The crystal lies 35 meV per atom above another structure of this formula, one from the Materials Project in space group Pm-3m.", "The pairs that N bridges at over 140° are La–N–La at 5.07 Å (180°). DFT often gives a metal weak moments that the real one lacks, so this one's may not be real.", "This is the lowest state found from seven collinear starts. The list's distances and energies, per La, are from rougher runs with fewer k-points, on the structure relaxed from parallel spins. With the two compared states relaxed and with the full k-points, the best other state lies 18.0 meV per La higher. Most of the moment lies outside the spheres of the atoms that count as magnetic, so these energies aren't couplings between those atoms' spins. One rougher run, whose opposed spins are slight within the atomic spheres, ended 4.5 meV per La above parallel spins, and isn't counted among the other states. So parallel spins may lead by less or not at all.", "Its states at the Fermi level have no value with spin–orbit coupling, since the ground state and the further runs with it and without it don't all have the same net moment, which may or may not be the coupling's doing."]}}